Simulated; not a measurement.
{"formula": "SiC", "crystal": "3C-SiC", "space_group": "F-43m", "property": "how much a point defect lowers the lattice thermal conductivity", "of": {"defect": "H between the atoms", "charge": 1, "unpaired_electrons": 0, "masses_amu": {"H": 1.0}, "1e20_per_cm3_as_percent_of_the_atoms": 0.1}, "series": ["Defects between the atoms in 3C-SiC, at a charge of +1, as scatterers of heat", "H between the atoms in 3C-SiC, at each charge, as a scatterer of heat", "H between the atoms in different crystals, at a charge of +1, as a scatterer of heat"], "method": {"programs": "VASP 6.6.1 for the forces, phono3py 4.13 for three-phonon scattering and the Boltzmann equation, FourPhonon 1.3 for four-phonon scattering, and our own scripts for the sum over the three lowest branches, isotope scattering (by Tamura's formula), relaxations, force constants and T-matrix", "steps": ["The defect's spin and starting structure were taken from a separate search of ours in VASP, among several structures. By that search's energies in r²SCAN, set against HSE06's band edges, this is its stable charge for Fermi levels from 0 to 1.8 eV above the valence-band top, in a gap of 2.23 eV.", "It was relaxed in r²SCAN in supercells of 64 and 216 sites, and from r²SCAN's structure in HSE06 and in PBEsol in 64, each at that method's own lattice constants, in a uniform background charge. Since one k-point can distort a defect in the small supercell, r²SCAN relaxed it there with 4 symmetric ones, and the force that one alone then leaves was taken out of the other two methods' relaxations. Its distances and stretching constants are given for the large supercell in r²SCAN, and for the small one in the other two.", "In each of those, force constants were calculated for the guest and its first neighbours, and for any far-moved or spin-bearing atoms and their neighbours, by moves of ±0.02 Å, with symmetry used for equivalent atoms. HSE06 and PBEsol take the change from the small supercell to the large one from r²SCAN. Further out, to about 8 Å, the change in the force constants comes from the defect's strain and the pure crystal's third-order constants.", "Each phonon's rate of scattering is the T-matrix's, which holds to all orders for one defect in an endless crystal (after Mingo and others, 2010). It's averaged over the defect's orientations, multiplied by the concentration, and added to the phonon's other rates. A rate that is given for a frequency is a weighted mean over the phonons within about 12% of it, each scaled to it as the fourth power (or within about 20% and as the square, for the pure crystal's). So near a sharp resonance it can be far from the rate at that very frequency. Mass and bonds interfere, so their separate parts don't add up to the whole. A resonance here is a frequency at which one scattering channel's phase shift rises through an odd multiple of π/2, where that channel scatters as strongly as it can. It may be sharp or very broad, and is counted only if the shift goes on by at least 0.1π before it falls back. The shifts are found with the crystal's spectrum smoothed over about 0.2% of its highest frequency, so a resonance that needs a sharper feature of that spectrum, such as a flat band's edge, isn't counted. In 200 tests on coarser grids of frequencies and wavevectors, 96% gave the same result within 3%. In the others the lowest resonance moved by up to 60%, or was found on only one grid.", "The pure crystal was relaxed in each method, at 0 K and with no thermal expansion. HSE06's was relaxed in r²SCAN with the hybrid's change in the forces and stress added, as found in a supercell of 64 atoms.", "Its harmonic force constants come from moving each atom by ±0.02 Å, in r²SCAN in a supercell of 216 atoms. HSE06's and PBEsol's are those, plus the method's own difference from r²SCAN in 64 atoms. Each supercell has one k-point, away from Γ, and a cutoff of 420 eV. The dipoles' long-range part has VASP's Born charges in PBEsol, and the electronic permittivity in r²SCAN from our DFT code. It's multiplied by 1.02 in HSE06 and 0.92 in PBEsol, as fitted to their distant force constants.", "Its third- and fourth-order constants were fitted to the forces in small, randomly shaken supercells, in r²SCAN and in PBEsol. HSE06 has no fit of its own. It takes r²SCAN's, with the third order multiplied by 1.02, the ratio of the two methods' cubic forces in one shaken supercell.", "The conductivity is the lattice's alone, with three-phonon, four-phonon and natural isotope scattering, and is a mean over directions unless one is named. Relaxation times were summed over a mesh of 29,791 wavevectors, except in the three lowest branches, which our own script summed over 6,000 distinct ones that crowd towards Γ. There the three- and four-phonon rates are interpolated, with the three-phonon ones near Γ calculated on meshes two and four times as fine. For longer waves than were calculated, both are taken to fall as the square of the frequency. What the full solution of the Boltzmann equation adds to the relaxation times' result was taken from a mesh of 9,261 wavevectors, and the tunnelling between branches was added."], "known_error": "This method missed our pass mark against measurements at 300 K. For 11 impurities that give few free carriers, r²SCAN's added thermal resistivity is typically off by a factor of 1.6, either way, where the mark was 1.5. The worst three are off by 2.5 to 3, and the conductivity itself typically by 22%. Of 21 pairs of their samples that differ clearly, 15 are in the right order. A twelfth impurity gave no result. No interstitial is in that check. It's much worse for dopants that give free carriers. For five in Si, 3C-SiC and GaN, the measured added resistivity is typically four times r²SCAN's, and can be far more, probably because the carriers' own scattering is left out. So these values aren't those of a crystal with that many free carriers. The change in the force constants is cut off beyond the nearest atoms, in every method alike. Against r²SCAN's own forces for a frozen sound wave, on ten dopants, that put the bonds' part of the scattering off by about 10% in the middle of the acoustic band, and by a typical factor of 1.5 (2.7 at worst) at the lowest frequencies tested, either way. Against published calculations of 12 defects, r²SCAN's added resistivity is within 40% for nine. For three shallow dopants it's about two to four times smaller than theirs, which we haven't explained."}, "results": {"r²SCAN": {"mean_conductivity_at_300_K_without_free_carriers_W_per_m_K": {"pure": 477, "1e17 per cm³": 471, "1e18 per cm³": 451, "1e19 per cm³": 379, "1e20 per cm³": 200, "1e21 per cm³": 49.1}, "defects_per_cm3_that_lower_it_by": {"a tenth": 2.9e+18, "half": 6.5e+19}, "with_1e20_defects_per_cm3": {"fall_at_300_K_percent": 58, "added_thermal_resistivity_at_300_K_m_K_per_kW": 2.9, "conductivity_at_300_K_with_part_of_the_scattering_W_per_m_K": {"the change of the bonds alone, as if the guest had no mass": 183}, "other_conductivities_W_per_m_K": {"at 200 K": {"pure": 921, "with_defects": 255}, "at 400 K": {"pure": 317, "with_defects": 162}, "at 600 K": {"pure": 190, "with_defects": 117}, "with boundaries that limit free paths to 20 nm, at 300 K": {"pure": 37.9, "with_defects": 33.2}, "with boundaries that limit free paths to 100 nm, at 300 K": {"pure": 115, "with_defects": 82.5}, "with boundaries that limit free paths to 1000 nm, at 300 K": {"pure": 282, "with_defects": 148}}, "below_which_half_of_the_heat_is_carried_by_relaxation_times_at_300_K": {"frequency_THz": {"pure": 5.7}, "free_path_nm": {"pure": 470}}, "mean_scattering_rates_of_phonons_at_300_K_per_ns": {"2 THz": {"by_the_defects": 690, "by_their_bonds_alone": 36, "in_the_pure_crystal": 1.9}, "3 THz": {"by_the_defects": 13, "by_their_bonds_alone": 93, "in_the_pure_crystal": 9.2}, "4 THz": {"by_the_defects": 10, "by_their_bonds_alone": 27, "in_the_pure_crystal": 8.1}, "6 THz": {"by_the_defects": 92, "by_their_bonds_alone": 110, "in_the_pure_crystal": 25}, "8 THz": {"by_the_defects": 28, "by_their_bonds_alone": 37, "in_the_pure_crystal": 28}, "12 THz": {"by_the_defects": 65, "by_their_bonds_alone": 63, "in_the_pure_crystal": 100}}}, "the_guest's_neighbours": [{"to": "1 C", "distance_Å": 1.11, "stretching_constant_eV_per_Å2": 24.7}, {"to": "1 Si", "distance_Å": 1.78, "stretching_constant_eV_per_Å2": 5.2}, {"to": "2 Si", "distance_Å": 2.07, "stretching_constant_eV_per_Å2": 3.0}, {"to": "1 C", "distance_Å": 2.08, "stretching_constant_eV_per_Å2": 0.2}, {"to": "2 C", "distance_Å": 2.36, "stretching_constant_eV_per_Å2": 0.0}], "principal_stiffnesses_against_moving_that_atom_alone_eV_per_Å2": {"H": [0.9, 3.3, 25.9]}}, "HSE06": {"no_result": "In r²SCAN, its distortion in the large supercell is much like that in the small one, but turned or mirrored. So the force constants that HSE06 takes from r²SCAN don't fit its own, and no values are given."}, "PBEsol": {"no_result": "In r²SCAN, its distortion in the large supercell is much like that in the small one, but turned or mirrored. So the force constants that PBEsol takes from r²SCAN don't fit its own, and no values are given."}}, "structure": {"host": {"cell_in_Å": {"r²SCAN": {"a": 4.354}, "HSE06": {"a": 4.344}, "PBEsol": {"a": 4.358}}, "sites_in_r²SCAN": [["Si", "4a", 0.0, 0.0, 0.0], ["C", "4c", 0.25, 0.25, 0.25]], "starting_structure": "a measured one from the Crystallography Open Database"}, "the_guest's_place_in_r²SCAN_as_fractions_of_the_cell": [0.421, 0.921, 0.856], "nearby_atoms_in_r²SCAN_in_Å_from_the_guest_with_x_along_a_and_y_in_the_plane_of_a_and_b": [["H", 0.0, 0.0, 0.0], ["C", -0.74, -0.74, -0.4], ["Si", 0.41, 0.41, -1.68], ["Si", -1.92, 0.37, 0.68], ["Si", 0.37, -1.91, 0.68], ["C", 1.43, 1.43, -0.48], ["C", -0.75, 1.43, 1.72], ["C", 1.43, -0.75, 1.72], ["Si", 0.34, 2.53, 0.63], ["Si", 2.53, 0.34, 0.63], ["Si", 0.34, 0.34, 2.81], ["Si", -1.84, -1.84, -1.58], ["C", -0.75, 1.45, -2.66], ["C", 1.45, -0.75, -2.66], ["C", -2.93, 1.44, -0.46], ["C", 1.44, -2.93, -0.46]]}, "notes": {"on all the methods": ["These values are for this defect alone, spread at random, with no clusters or precipitates. The higher concentrations may be far more than the crystal can dissolve.", "A charged defect comes with free carriers or with other defects that balance its charge, and their own scattering is left out, as is any heat that carriers conduct. For a shallow dopant, the free carriers can scatter more than the dopant does.", "The charge's pull on the ions is included only within the supercell. In 16 tests in r²SCAN, carrying it on to 11 Å by Coulomb's law typically raised the added resistivity by about 10% (from −4 to +21%), so it's probably a little low here, unless other charges screen that pull. The rates at the lowest frequencies typically rose by half, and at most nearly threefold, while some others fell. In 56 more tests it moved the lowest resonance by over 10% in about a tenth, and at most by a factor of two.", "In r²SCAN the defect has less symmetry in the small supercell than in the large one. So where HSE06 and PBEsol split neighbours or stiffnesses that are alike in r²SCAN, that's probably their small supercell's doing.", "Spin–orbit coupling is left out.", "In r²SCAN, the added resistivity at 1e20 per cm³ changes by 6.5% without the finest mesh of wavevectors, by relaxation times.", "In the small supercell, one k-point leaves a force of up to 0.14 eV/Å in r²SCAN on the structure that was relaxed with several. So the defect feels its periodic images strongly there, and the other methods' differences from r²SCAN are less sure.", "The pure crystal's own force constants and scattering rates were calculated once beforehand, in 93 core-hours, which the runs below leave out.", "VASP prints its BRMIX warning once in a charged cell's first, rough run, since that starts from neutral atoms' density. That one is harmless."], "on r²SCAN": ["The guest is held so loosely that it would move by 0.76 Å (root mean square) along its softest direction at 300 K, against 0.04 Å in the pure crystal. Harmonic force constants describe that poorly, so these values are rough.", "In the large supercell it relaxed to roughly a turned or mirrored copy of its structure in the small one, with an atom 0.37 Å away from its place there. So only the large supercell's force constants are used."]}, "run_times": ["r²SCAN relaxation in VASP, 3 runs (65 to 217 atoms): 424 to 1,511 s each on 32 vCPUs (AMD EPYC, Intel Xeon).", "r²SCAN relaxation in VASP (65 atoms): 65 s on 16 vCPUs (AMD EPYC).", "r²SCAN force constants in VASP, 2 runs (65 atoms): 566 to 1,286 s each on 16 vCPUs (AMD EPYC, Intel Xeon).", "the change in the force constants, and the supercell's stability, 4 runs: 1 to 2 s each on 4 vCPUs (AMD EPYC, Intel Xeon).", "r²SCAN force constants in VASP, 6 runs (217 atoms): 834 to 1,796 s each on 32 vCPUs (AMD EPYC).", "the T-matrix, and the Boltzmann equation in phono3py: 284 s on 16 vCPUs (Intel Xeon).", "the scattering's phase shifts, for any resonances: 69 s on 16 vCPUs (AMD EPYC).", "HSE06 relaxation in VASP (65 atoms): 219 s on 16 vCPUs (Intel Xeon).", "HSE06 force constants in VASP (65 atoms): 1,983 s on 16 vCPUs (AMD EPYC).", "PBEsol relaxation in VASP (65 atoms): 131 s on 16 vCPUs (Intel Xeon).", "PBEsol force constants in VASP (65 atoms): 428 s on 16 vCPUs (AMD EPYC)."]}